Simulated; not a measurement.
{"formula": "La2Ir4BiSb3", "space_group": "P-4m2", "property": "magnetic moments under pressure", "method": {"name": "r²SCAN, from cells of slightly less and more volume with the shape and atoms relaxed, at 0 K", "program": "dft", "known_error": "In our tests of r²SCAN on three strongly magnetic metals, the net moment's fall with pressure was within 12% of the measured one in two of them, but three times too small in YFe₂, and in 29 crystals whose d ln m/d ln V was 1 or more, another meta-GGA found no magnetic order in half, and typically differed by a factor of two in the rest."}, "notes": ["The values leave out spin–orbit coupling.", "The remaining notes are on the crystal's structure and ground state.", "The magnetic orders were compared without spin–orbit coupling, which is strong on Ir, and can change which is lowest.", "r²SCAN can give a metal moments that are too large, or that the real one lacks, and can choose the wrong order."], "caution": "Some of these results are doubtful; see the notes after them.", "structure": {"cell": {"a": 4.584, "c": 10.646}, "sites": [["La", "2g", 0, 0.5, 0.2411], ["Ir", "1a", 0, 0, 0], ["Ir", "1b", 0.5, 0.5, 0], ["Ir", "2g", 0, 0.5, 0.6302], ["Bi", "1c", 0.5, 0.5, 0.5], ["Sb", "1d", 0, 0, 0.5], ["Sb", "2g", 0, 0.5, 0.8711]], "relaxed_in": "r²SCAN", "starting_structure": "a calculated one from the Alexandria database"}, "values": {"log_moment_slope_with_log_volume": 4.44, "hydrostatic_bulk_modulus_GPa": 131}, "ground_state": {"method": "r²SCAN", "program": "dft", "energy_above_hull_meV_per_atom": 74, "magnetic_order": "ferromagnetic", "kind_of_order_is_decided_in_this_method": false}, "notes_on_the_results": {"notes": ["With 2% less and more volume (steps of 0.02 in ln V), and the shape and atoms relaxed, in the same magnetic order, the pressure changes by +2.74 and −2.50 GPa, which is a bulk modulus of 131 GPa. Each 1% of volume changes a by 0.43% and c by 0.13%.", "The integral of the spin density's size, which is 0.09 μB per atom, changes by −9.18% when squeezed and by +8.58% when stretched, so d ln m/d ln V is 4.44. The net moment changes by −0.088 and +0.083 μB per formula unit.", "Its elastic constants didn't settle whether the structure is mechanically stable, and these results are for it with its symmetry kept.", "The remaining notes are on the crystal's structure and ground state.", "The magnetic order is undecided, since the lowest states are too close to rank with confidence."]}, "run_times": {"this_property": ["r²SCAN relaxation in a fixed cell, 7 runs (10 atoms, 384 k-points, spin-polarised): from 29 s (1 step) to 1.8 min (3 steps) on 16 vCPUs, summing to 7.1 min."]}}